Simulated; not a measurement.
{"series": "Reduction of Ru(VII) with only water's ligands, at a net charge of q, to Ru(VI), with a proton for each electron", "what_changes": "the net charge q, by protons", "about": "These values are gathered from the members' own records, and the series may have further members that aren't given here. A pair of members is compared in the methods that have both. The methods disagree on it if two put it in opposite orders, each by more than any stated margin, and it's otherwise too close to tell if one is within that margin. Signs are counted likewise. A percentage is null where the mean size is within the margin. Agreement between methods doesn't show that they're right.", "quantities": [{"quantity": "standard potential against the hydrogen electrode, in V, with 12 outer waters", "methods_and_checks": ["Single points in def2-TZVPD and SMD water, with any CCSD(T) in a local approximation (DLPNO) and near its basis limit, on B3LYP-D4's structures and vibrations of the lowest forms that a learned potential proposed, at 25 °C. Any CCSD(T) has ωB97M-V's outer waters. All methods share their arrangements, which scatter by about 6 kJ/mol a solute, so small differences between members may be chance. Against 76 potentials that were measured, or follow from measured constants, ωB97M-V's values with 12 outer waters were 0.20 V off on average (34% of their mean size), with a mean error of +0.12. The other methods' average misses were: PBE0-D3(BJ) 0.19, r²SCAN-D4 0.31, CCSD(T) 0.08 (on 12). Between like-charged cases that differ only in the ion or the ligand, the 104 changes were off by 35% of their measured mean size, and 96% of the 83 of 0.2 V or more had the right sign. Within one oxidation state, the 46 changes were off by 14% of their measured mean size, and 100% of the 35 of 0.2 V or more had the right sign. The check of ωB97M-V, whose marks were 0.3 V, 50% and 85%, was passed."], "members": [{"member": "q = 0", "note": "[RuO₃(OH)(H₂O)] + H⁺ + e⁻ ⇌ [RuO(OH)₄]. Its record lists a doubt.", "ωB97M-V": 1.82, "PBE0-D3(BJ)": 1.57, "r²SCAN-D4": 1.23}, {"member": "q = −1", "note": "[RuO₄]⁻ + H₂O + H⁺ + e⁻ ⇌ [RuO₃(OH)(H₂O)]⁻.", "ωB97M-V": 1.65, "PBE0-D3(BJ)": 1.36, "r²SCAN-D4": 1.06}], "agreement": {"margin": 0.05, "all methods": {"on_each_member's_sign": {"agree": 2, "disagree": 0}, "on_each_pair's_order": {"agree": 1, "disagree": 0}}, "PBE0-D3(BJ) against ωB97M-V": {"on_each_member's_sign": {"agree": 2, "disagree": 0}, "on_each_pair's_order": {"agree": 1, "disagree": 0}, "mean_difference": -0.27, "mean_absolute_difference_as_percent_of_the_mean_size": 15.6, "mean_absolute_difference_in_changes_between_members_as_percent_of_their_mean_size": 23.5}, "r²SCAN-D4 against ωB97M-V": {"on_each_member's_sign": {"agree": 2, "disagree": 0}, "on_each_pair's_order": {"agree": 1, "disagree": 0}, "mean_difference": -0.59, "mean_absolute_difference_as_percent_of_the_mean_size": 34.0, "mean_absolute_difference_in_changes_between_members_as_percent_of_their_mean_size": 0.0}}}, {"quantity": "standard potential against the hydrogen electrode, in V, with no outer waters", "methods_and_checks": ["Single points in def2-TZVPD and SMD water, with any CCSD(T) in a local approximation (DLPNO) and near its basis limit, on B3LYP-D4's structures and vibrations of the lowest forms that a learned potential proposed, at 25 °C. Each species' form was chosen by ωB97M-V, allowing for outer waters, and so needn't be its lowest without them, or in another method. Against 76 potentials that were measured, or follow from measured constants, ωB97M-V's values with no outer waters were 0.47 V off on average (83% of their mean size), with a mean error of +0.43. The other methods' average misses were: PBE0-D3(BJ) 0.36, r²SCAN-D4 0.27, LC-ωPBE-D3(BJ) 0.44, CCSD(T) 0.29 (on 12). Between like-charged cases that differ only in the ion or the ligand, the 104 changes were off by 29% of their measured mean size, and 99% of the 83 of 0.2 V or more had the right sign. Within one oxidation state, the 46 changes were off by 18% of their measured mean size, and 100% of the 35 of 0.2 V or more had the right sign. The check of ωB97M-V, whose marks were 0.3 V, 50% and 85%, was missed."], "members": [{"member": "q = 0", "note": "[RuO₃(OH)(H₂O)] + H⁺ + e⁻ ⇌ [RuO(OH)₄]. Its record lists a doubt.", "ωB97M-V": 2.01, "PBE0-D3(BJ)": 1.74, "r²SCAN-D4": 1.35, "LC-ωPBE-D3(BJ)": 1.99}, {"member": "q = −1", "note": "[RuO₄]⁻ + H₂O + H⁺ + e⁻ ⇌ [RuO₃(OH)(H₂O)]⁻.", "ωB97M-V": 1.25, "PBE0-D3(BJ)": 0.99, "r²SCAN-D4": 0.63, "LC-ωPBE-D3(BJ)": 1.26}], "agreement": {"margin": 0.05, "all methods": {"on_each_member's_sign": {"agree": 2, "disagree": 0}, "on_each_pair's_order": {"agree": 1, "disagree": 0}}, "PBE0-D3(BJ) against ωB97M-V": {"on_each_member's_sign": {"agree": 2, "disagree": 0}, "on_each_pair's_order": {"agree": 1, "disagree": 0}, "mean_difference": -0.265, "mean_absolute_difference_as_percent_of_the_mean_size": 16.3, "mean_absolute_difference_in_changes_between_members_as_percent_of_their_mean_size": 1.3}, "r²SCAN-D4 against ωB97M-V": {"on_each_member's_sign": {"agree": 2, "disagree": 0}, "on_each_pair's_order": {"agree": 1, "disagree": 0}, "mean_difference": -0.64, "mean_absolute_difference_as_percent_of_the_mean_size": 39.3, "mean_absolute_difference_in_changes_between_members_as_percent_of_their_mean_size": 5.3}, "LC-ωPBE-D3(BJ) against ωB97M-V": {"on_each_member's_sign": {"agree": 2, "disagree": 0}, "on_each_pair's_order": {"agree": 1, "disagree": 0}, "mean_difference": -0.005, "mean_absolute_difference_as_percent_of_the_mean_size": 0.9, "mean_absolute_difference_in_changes_between_members_as_percent_of_their_mean_size": 3.9}}}]}